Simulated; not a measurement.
{"formula": "Cs4AmO4", "space_group": "C2/m", "property": "magnetic ground state among collinear orders", "method": {"name": "r²SCAN", "program": "dft", "known_error": "On compounds of Ce, Yb and the actinides in our tests, it told rightly whether a magnet has a net moment or is an antiferromagnet in 29 of 41, and gave moments to 30 of 43 that have no magnetic order."}, "notes": ["The moments are spins alone, and a site's is that within a sphere whose radius is about 0.4 of its atom's shortest bond.", "A label such as O1 counts that element's sites, in the structure's order.", "The values with spin–orbit coupling rest on a further run, with no atom moved and the spins started along c. All the others leave it out.", "Nearly all the compounds of Am from which the hull is built are copies of like elements' compounds, so a missing competing phase is likelier than usual.", "A partly filled 5f shell has several states in r²SCAN, and a calculation can end in one that is up to 0.1 eV per atom above the lowest, with another gap and another ranking of the magnetic orders. In our tests against measurement, r²SCAN bound trivalent americium too weakly, by about 0.8 eV for each Am atom, and tetravalent by 0.4. So it can make americium divalent where it really isn't.", "The moments on americium are the spins alone, without the orbital moment, which opposes the spin and is usually as large or larger. The real moments on americium, and their order, may be quite different, or they may vanish.", "r²SCAN puts the filled 5f levels of americium too high and the empty ones too low, so the real gap may be much wider than r²SCAN's, as it was by 1.5 to 2 eV in our tests of three dioxides."], "caution": "Some of these results are doubtful; see the notes after them.", "structure": {"cell": {"a": 13.779, "b": 3.767, "c": 10.141, "beta": 121.23}, "sites": [["Cs", "4i", 0.2089, 0, 0.8093], ["Cs", "4i", 0.403, 0, 0.6201], ["Am", "2a", 0, 0, 0], ["O", "4i", 0.1483, 0, 0.2297], ["O", "4i", 0.4301, 0, 0.0661]], "relaxed_in": "r²SCAN", "starting_structure": "a guess, made by putting other elements into another crystal's structure, with its cell estimated from like compounds, by learned potentials and a fit to DFT's volumes"}, "values": {"magnetic_order": "ferromagnetic", "kind_of_order_is_decided_in_this_method": false, "net_moment_μB_per_formula_unit": 5.0, "magnetisation_T": 0.26, "site_moments_μB": {"Am": 4.62, "O1": -0.07, "O2": -0.08}, "with_spin_orbit": {"sizes_of_spin_moments_μB": {"Am": 4.41}, "net_spin_moment_μB_per_formula_unit": 4.84}, "without_it_on_the_same_k_points": {"sizes_of_spin_moments_μB": {"Am": 4.62}, "net_spin_moment_μB_per_formula_unit": 5.0}, "list_of_orders": [{"order": "parallel spins", "energy_meV_per_magnetic_atom": 0}, {"order": "spins opposed in none of the Am–Am pairs at 3.77 Å, none at 7.14 Å and all at 9.02 Å", "energy_meV_per_magnetic_atom": 0.4}, {"order": "spins opposed in none of the Am–Am pairs at 3.77 Å, all at 7.14 Å and none at 9.02 Å", "energy_meV_per_magnetic_atom": 0.7}, {"order": "spins opposed in none of the Am–Am pairs at 3.77 Å, all at 7.14 Å and all at 9.02 Å", "energy_meV_per_magnetic_atom": 1.0}, {"order": "spins opposed in all of the Am–Am pairs at 3.77 Å, half at 7.14 Å and half at 9.02 Å", "energy_meV_per_magnetic_atom": 1.4}]}, "ground_state": {"method": "r²SCAN", "program": "dft", "energy_above_hull_meV_per_atom": 0}, "notes_on_the_results": {"notes": ["By their coarse meshes of k-points, the list's energies can be several meV off.", "The magnetic order is undecided, since the lowest states are too close to rank with confidence. One of them has opposed spins and no net moment, and the values are for another.", "This is the lowest state found from five collinear starts. The list's distances and energies, per Am, are from rougher runs with fewer k-points, on the structure relaxed from parallel spins. With the full k-points, and relaxed only where that promised a gain, the best other state lies 0.4 meV per Am higher. In the rougher runs, an opposed order at +1.4 meV per Am has a gap in r²SCAN that is 0.56 eV wider than parallel spins'."]}}